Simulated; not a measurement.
{"formula": "CsH", "space_group": "Fm-3m", "property": "relaxed structure and ground state", "method": {"name": "B3LYP", "program": "dft", "in_general": "The crystal is relaxed with density functional theory in a plane-wave PAW code, using B3LYP, a hybrid functional that was fitted to molecules, with a fifth of exact exchange, with spin. DFT starts from a learned potential's guess (PET-MAD or PET-OMat) where that lies near the starting structure, and from the starting structure too where the guess goes far. A few collinear magnetic orders are tried wherever a moment survives, and the relaxation keeps the starting symmetry unless such an order lowers it. All this is at 0 K, for perfectly ordered crystals, without zero-point energy, spin–orbit coupling, a Hubbard U or long-range dispersion forces. Here r²SCAN relaxes each crystal first and searches its magnetic orders. B3LYP then relaxes it again on a coarser k-mesh, and its energy is corrected to the usual mesh by the change that r²SCAN shows between the two. In HSE06, where we tested it, that leaves an error of about 2 meV per atom in an insulator, and up to 20 in a metal. Where both functionals give a crystal no moments and a gap of over 0.15 eV, and r²SCAN shows that the coarser mesh displaces its structure, that is corrected in the same way."}, "values": {"volume_Å3_per_atom": 34.65, "density_g_per_cm3": 3.21, "formation_energy_eV_per_atom": -0.247, "band_gap_eV": 3.8, "least_direct_gap_eV": 3.8, "magnetic_order": "none"}, "structure": {"cell": {"a": 6.52}, "sites": [["Cs", "4a", 0, 0, 0], ["H", "4b", 0.5, 0.5, 0.5]], "relaxed_in": "B3LYP", "starting_structure": "a measured one from the Crystallography Open Database", "before_relaxation": {"space_group": "Fm-3m", "cell": {"a": 6.376}, "sites": [["Cs", "4a", 0, 0, 0], ["H", "4b", 0.5, 0.5, 0.5]]}}, "measured": ["Measured at an unlisted temperature: a = 6.376 Å (Wyckoff, Crystal Structures, volume 1, 1963; COD 9008622). The relaxed volume is 6.9% larger."], "notes_on_the_results": {"notes": ["Relaxed CsH: space group Fm-3m, 2 atoms in the primitive cell, 34.65 Å³ per atom, 3.21 g/cm³", "Neighbours: Cs has 6 H at 3.26 Å [CsH₆ octahedron]. H has 6 Cs at 3.26 Å.", "Formation energy: −0.247 eV per atom, from bcc Cs (space group Im-3m) and H₂ molecules.", "Magnetism: no moments.", "r²SCAN had relaxed the crystal to 32.40 Å³ per atom.", "Band gap (B3LYP): 3.80 eV, direct, at L. On this structure r²SCAN's gap is 2.75 eV, and direct."]}, "run_times": {"this_calculation": ["r²SCAN single point, 4 runs (2 atoms): from 2 s to 3 s (both of those: 8×8×8 k-mesh) on 4 vCPUs (Intel Xeon), summing to 10 s.", "r²SCAN relaxation (2 atoms, 5×5×5 k-mesh, 2 steps): 2 s on 4 vCPUs (Intel Xeon).", "B3LYP relaxation (2 atoms, 4×4×4 k-mesh, 4 steps): 7 s on 16 vCPUs (Intel Xeon).", "r²SCAN single point with band energies, 3 runs (2 atoms, 5×5×5 k-mesh): from 2 s (bands at 7 k-points) to 4 s (bands at 47 k-points) on 4 vCPUs (Intel Xeon), summing to 9 s.", "B3LYP single point with band energies (2 atoms, 5×5×5 k-mesh, bands at 1 k-point): 8 s on 16 vCPUs (Intel Xeon).", "Together these used 5.4 vCPU-minutes."]}}